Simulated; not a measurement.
{"formula": "Mn3Ir", "space_group": "Pm-3m", "property": "electric field gradients and quadrupole couplings", "method": {"name": "r²SCAN", "program": "dft", "known_error": "In our tests on 74 crystals, none a known magnet or with a U, 83 quadrupole couplings lay typically 10% from the measured ones, but small ones can be far off, and in four salts with nearly degenerate d orbitals Fe's Mössbauer splittings were mostly 1.6 to 3 times too large."}, "notes": ["The gradients are for atoms at rest. Vzz is the tensor's principal value of largest size. A coupling is the size of eQVzz/h, for the isotope's tabulated quadrupole moment Q (Stone, IAEA, INDC(NDS)-0833, 2021).", "Spin–orbit coupling is left out, which can move the gradients at and beside Ir. In our tests it moved some heavy elements' by next to nothing, and Bi's in Bi₂Se₃ by over half.", "The remaining notes are on the crystal's structure and ground state.", "r²SCAN can give a metal moments that are too large, or that the real one lacks, and can choose the wrong order.", "r²SCAN's large moments on Mn made several metals' volumes over 5% too large in our tests."], "caution": "The crystal's structure or ground state is in some doubt; see the notes after the results.", "values": {"sites": {"Mn": {"Vzz_1e21_V_per_m2": 3.32, "asymmetry": 0.04, "Vzz_axis": "along ⟨100⟩", "isotope": "55Mn", "quadrupole_coupling_size_MHz": 26.5, "highest_NQR_line_MHz": 7.94}, "Ir": {"Vzz_1e21_V_per_m2": null}}}, "structure": {"cell": {"a": 3.817}, "sites": [["Mn", "3c", 0, 0.5, 0.5], ["Ir", "1a", 0, 0, 0]], "relaxed_in": "r²SCAN", "starting_structure": "a calculated one from the Alexandria database"}, "ground_state": {"method": "r²SCAN", "program": "dft", "energy_above_hull_meV_per_atom": 0, "magnetic_order": "ferrimagnetic"}, "notes_on_the_results": {"notes": ["In 10²¹ V/m², Vzz comes out as −3.37 (asymmetry 0.00) at Ir. That isn't given as a value, since this run lacks the harder PAW data that we use for that element.", "By Löwdin's projections, Mn's d orbitals hold 5.62 electrons, and dxy + dx²−y² − (dxz + dyz)/2 − dz² is +0.01, with z along the axis of Vzz. These counts move charge from anions to cations, so they compare only between sites with like neighbours, and to about 0.03 electron. A positive imbalance makes Vzz more positive, but uneven p orbitals, which aren't counted, often outweigh it.", "The gradients are those of the magnetic state, whose order, uneven filling of the orbitals or slight distortion can give a site a gradient or an asymmetry that the structure's symmetry forbids. Where it makes a site's atoms differ, the largest is given. Vzz runs from +1.81 to +3.32 at Mn. An NQR line leaves out the hyperfine field of that order, which would split it.", "The remaining notes are on the crystal's structure and ground state.", "A non-collinear magnetic order, of which none was calculated, is likely to be lower.", "In its magnetic order, a distortion strains the crystal by up to 2.3%, which is averaged out in the structure that is given."]}, "run_times": {"this_property": ["r²SCAN single point with electric field gradients, 2 runs (4 atoms, spin-polarised): 19 s (6,750 k-points) and 89 s (17,640 k-points) on 16 vCPUs.", "r²SCAN single point (4 atoms, 3,718 k-points, spin-polarised): 94 s on 4 vCPUs (Intel Xeon).", "Together these used 35 vCPU-minutes."]}}